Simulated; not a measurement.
{"formula": "BaSiF", "space_group": "R-3m", "property": "Bader charges", "method": {"name": "r²SCAN, with Bader's analysis of the density", "program": "our DFT code", "known_error": "In our tests on over 100 crystals, our DFT code's and VASP's mean charges of an element differed by 0.01 e in the median, and by about 0.3 e at most, in perchlorates, where our DFT code's match a calculation with all the electrons."}, "notes": ["A Bader charge is not an oxidation state: in a salt it's usually smaller, and in an alloy it also counts how the atoms share the space.", "Our own script averages the atoms' charges, and gives any maximum of the density on a bond between two like atoms of a non-metal or metalloid to those atoms."], "caution": "The crystal's structure or ground state is in some doubt; see the notes after the results.", "values": {"mean_charges_e": {"Ba": 1.48, "Si": -0.62, "F": -0.86}, "mean_basin_volumes_Å3": {"Ba": 25.9, "Si": 27.0, "F": 15.9}}, "structure": {"cell": {"a": 4.173, "c": 27.485}, "sites": [["Ba", "6c", 0, 0, 0.0986], ["Si", "6c", 0, 0, 0.3482], ["F", "6c", 0, 0, 0.197]], "relaxed_in": "r²SCAN", "starting_structure": "a calculated one from the Alexandria database"}, "ground_state": {"method": "r²SCAN", "program": "our DFT code", "energy_above_hull_meV_per_atom": 78, "magnetic_order": "none"}, "notes_on_the_results": {"notes": ["The remaining notes are on the crystal's structure and ground state.", "In r²SCAN, a gap as narrow as this crystal's is often half the real one, or less."]}, "run_times": {"this_property": ["Our DFT code, r²SCAN single point with Bader charges (6 atoms, 338 k-points): 11 s on 4 vCPUs (Intel Xeon)."]}}